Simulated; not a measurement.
{"formula": "BaCaBiH", "space_group": "P4/nmm", "property": "refractive index and optical absorption", "method": {"name": "r²SCAN with spin–orbit coupling, by independent particles, with the shift that would give HSE06's gap without the coupling, and without excitons, local fields or phonons", "program": "dft", "known_error": "In our tests it missed 15 measured gaps of compounds of Tl, Pb or Bi by 0.4 eV on average, mostly too low, and eight refractive indices were 4% too high."}, "notes": ["Each transition is smeared by 0.1 eV, which limits how well an onset is placed.", "The remaining notes are on the crystal's structure and ground state.", "Without spin–orbit coupling, the gap in r²SCAN+rVV10 of a compound of Pb, Bi or Po can be far wider than the real one, as it is in PbTe and Bi₂Te₃.", "With spin–orbit coupling a gap in r²SCAN+rVV10 is usually too narrow, so it needn't be nearer the real one than the gap without."], "structure": {"origin_choice": 2, "cell": {"a": 5.023, "c": 9.494}, "sites": [["Ba", "2c", 0.25, 0.25, 0.387], ["Ca", "2a", 0.75, 0.25, 0], ["Bi", "2c", 0.25, 0.25, 0.7946], ["H", "2b", 0.75, 0.25, 0.5]], "relaxed_in": "r²SCAN+rVV10", "starting_structure": "a calculated one from the Alexandria database"}, "values": {"refractive_index_at_long_wavelengths": 2.84, "electronic_permittivity": 8.04, "refractive_index_at_589_nm": 3.48, "refractive_index_at_589_nm_by_polarisation": {"across c": 3.41, "along c": 3.72}, "birefringence_at_long_wavelengths": 0.149, "birefringence_at_589_nm": 0.307, "abbe_number": null, "onset_of_direct_absorption_at_1_per_μm_eV": 1.37, "onset_above_band_gap_eV": 0.31, "onset_of_direct_absorption_at_10_per_μm_eV": 1.95, "direct_absorption_at_589_nm_per_μm": 17, "efficiency_of_an_ideal_solar_cell_0.5_μm_thick_by_direct_absorption_percent": 25.5}, "ground_state": {"method": "r²SCAN+rVV10", "program": "dft", "energy_above_hull_meV_per_atom": 77, "magnetic_order": "none"}, "notes_on_the_results": {"notes": ["Every transition is moved up by 0.23 eV, which without the coupling would make the least direct gap 1.55 eV, as in HSE06. The coupling narrows r²SCAN's least direct gap by 0.46 eV, to 0.87 eV, which the shift makes 1.10 eV. It narrows r²SCAN's band gap by 0.46 eV, and the same change turns the 1.51 eV in HSE06 into 1.05 eV.", "Some polarisation reaches 1 per μm at 1.24 eV, and at 1.44 eV all of them do, a spread of 0.20 eV. By axis, it is first reached at 1.24 eV across c and 1.44 eV along c.", "Up to 8 eV, the mean ε₂, smoothed by 0.1 eV, has a peak of 11 at 3.1 eV.", "Light of 589 nm lies above the direct gap, so the index there is the real part of a complex one, which we haven't tested and which can change fast with the wavelength. The mean index doesn't rise from 656 nm to 486, where it is 3.51 and 3.40, so it has no Abbe number.", "Sunlight (AM1.5G) offers 45.5 mA/cm² above the band gap of 1.05 eV, of which a film 500 nm thick on a mirror, with no reflection at its front, absorbs 36.6. With only the radiative loss of a perfect absorber with that gap, a film's efficiency would be 25.5%.", "Without the coupling, by the same functional and shift, absorption would reach 1 per μm at 1.64 eV, which is 0.13 eV above its band gap of 1.51 eV; the spread between polarisations would be 0.18 eV; at 589 nm the absorption would be 6.8 per μm and the index 3.48; a film's efficiency would be 27.3%."]}, "run_times": {"this_property": ["r²SCAN single point, 2 runs (8 atoms): 10 s (75 k-points) and 14 s (192 k-points) on 4 vCPUs (Intel Xeon).", "r²SCAN single point with band energies, 3 runs (8 atoms, 75 k-points): from 9 s (bands at 13 k-points) to 15 s (bands at 43 k-points) on 4 vCPUs (Intel Xeon), summing to 35 s.", "HSE06 single point with band energies (8 atoms, 64 k-points, bands at 1 k-point): 12 s on 16 vCPUs (Intel Xeon).", "r²SCAN+SOC single point with band energies (8 atoms, 75 k-points, with a search for the band edges over many further k-points): 19 s on 16 vCPUs (Intel Xeon).", "r²SCAN+SOC single point with independent-particle optics (8 atoms, 128 k-points, 8,192-point k-mesh for the optics, 198 bands): 15 min on 16 vCPUs (Intel Xeon).", "r²SCAN single point with independent-particle optics (8 atoms, 128 k-points, 8,192-point k-mesh for the optics, 99 bands): 2.1 min on 16 vCPUs (Intel Xeon).", "r²SCAN single point with independent-particle optics (8 atoms, 64 k-points, 99 bands, k·p interpolation between the k-points): 49 s on 4 vCPUs (Intel Xeon).", "Together these used 4.7 vCPU-hours."]}}